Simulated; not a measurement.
{"formula": "C12H40As2Mn3N8S8", "space_group": "P-1", "property": "refractive index and optical absorption", "method": {"name": "r²SCAN+rVV10 by independent particles, moved to HSE06's gap, without excitons, local fields, phonons or spin–orbit coupling", "program": "dft", "known_error": "We have no test on magnets, and in our tests on 54 other crystals with direct gaps over 1.2 eV, it missed the refractive index measured below the gap by 3% on average."}, "notes": ["The onsets share the error of HSE06's gap. In our tests on eight chalcogenides of divalent manganese, HSE06 missed the measured gap by 0.3 eV on average, and was about 1 eV too narrow in the one oxide.", "The remaining notes are on the crystal's structure and ground state.", "Without a U, the gap in r²SCAN+rVV10 of a compound with moments on an open d shell can be several times too narrow.", "r²SCAN+rVV10 can choose the wrong magnetic order, or give one to a crystal that really has none."], "caution": "Some of these results are doubtful; see the notes after them.", "structure": {"cell": {"a": 6.904, "b": 10.341, "c": 10.661, "alpha": 87.32, "beta": 87.09, "gamma": 87.47}, "sites": [["N", "2i", 0.1621, 0.1825, 0.9442], ["N", "2i", 0.2189, 0.7967, 0.4409], ["N", "2i", 0.2399, 0.8563, 0.0196], ["N", "2i", 0.3018, 0.7066, 0.6821], ["H", "2i", 0.0122, 0.7378, 0.1976], ["H", "2i", 0.029, 0.6609, 0.5192], ["H", "2i", 0.0734, 0.3798, 0.8994], ["H", "2i", 0.1022, 0.8412, 0.3993], ["H", "2i", 0.1161, 0.4816, 0.6789], ["H", "2i", 0.125, 0.7125, 0.9211], ["H", "2i", 0.1718, 0.6987, 0.7315], ["H", "2i", 0.2233, 0.2162, 0.0214], ["H", "2i", 0.1919, 0.5964, 0.4022], ["H", "2i", 0.2709, 0.1679, 0.8778], ["H", "2i", 0.2636, 0.5238, 0.0449], ["H", "2i", 0.2626, 0.408, 0.559], ["H", "2i", 0.305, 0.8693, 0.1019], ["H", "2i", 0.3321, 0.8018, 0.3761], ["H", "2i", 0.3442, 0.871, 0.9493], ["H", "2i", 0.3641, 0.4406, 0.7028], ["H", "2i", 0.3551, 0.6284, 0.1516], ["H", "2i", 0.4111, 0.6861, 0.7421], ["H", "2i", 0.4638, 0.6109, 0.5446], ["H", "2i", 0.4495, 0.6296, -0.0065], ["Mn", "1a", 0, 0, 0], ["Mn", "2i", 0.3081, 0.9098, 0.6014], ["C", "2i", 0.0188, 0.2819, 0.8993], ["C", "2i", 0.1666, 0.7249, 0.0174], ["C", "2i", 0.179, 0.6616, 0.4807], ["C", "2i", 0.2616, 0.4772, 0.6333], ["C", "2i", 0.3137, 0.6118, 0.5828], ["C", "2i", 0.3174, 0.6206, 0.0537], ["As", "2i", 0.247, 0.1304, 0.296], ["S", "2i", 0.0121, 0.9697, 0.7476], ["S", "2i", 0.2346, 0.325, 0.2195], ["S", "2i", 0.2984, 0.133, 0.4964], ["S", "2i", 0.4948, 0.0135, 0.2219]], "relaxed_in": "r²SCAN+rVV10", "starting_structure": "a measured one from the Crystallography Open Database"}, "values": {"refractive_index_at_long_wavelengths": 1.86, "electronic_permittivity": 3.46, "refractive_index_at_589_nm": 1.92, "refractive_index_at_589_nm_by_polarisation": {"at 34° from b": 1.88, "at 52° from c": 1.92, "at 34° from a": 1.95}, "birefringence_at_long_wavelengths": 0.056, "birefringence_at_589_nm": 0.079, "abbe_number": null, "onset_of_direct_absorption_at_1_per_μm_eV": 3.06, "onset_above_band_gap_eV": 0.54, "onset_of_direct_absorption_at_10_per_μm_eV": 4.43, "direct_absorption_at_589_nm_per_μm": 0, "efficiency_of_an_ideal_solar_cell_0.5_μm_thick_by_direct_absorption_percent": 6.2}, "ground_state": {"method": "r²SCAN+rVV10", "program": "dft", "energy_above_hull_meV_per_atom": 67, "magnetic_order": "antiferromagnetic"}, "notes_on_the_results": {"notes": ["Every transition is moved up by 1.39 eV, which makes the least direct gap 2.52 eV, as in HSE06. That is also its band gap.", "The transition across r²SCAN+rVV10's least direct gap is weak: its Kane energy 2|p|²/m is 0.02 eV, as a mean over polarisations. No transition at that point up to 3.0 eV higher has a mean Kane energy of 1 eV.", "Direct absorption that is under 1 per μm, but can still matter in a thick piece, begins at the least direct gap of 2.52 eV.", "Some polarisation reaches 1 per μm at 2.55 eV, but from 2.83 to 3.02 eV none does, and only at 4.08 eV do they all. The first polarisation lies at 23° from b and the last at 18° from b, 40° apart. In between, the strongest absorption falls back to 0.64 per μm, at 2.99 eV.", "Up to 10 eV, the mean ε₂, smoothed, has peaks of 0.40 at 3.3 eV, 1.7 at 5.5 eV and 3.8 at 7.7 eV.", "The mean index rises by 0.0624 from 656 to 486 nm, for an Abbe number of 14.7, which doesn't count, since the crystal absorbs at or near those wavelengths.", "Sunlight (AM1.5G) offers 5.9 mA/cm² above the band gap of 2.52 eV, of which a film 500 nm thick on a mirror, with no reflection at its front, absorbs 3.1. With only the radiative loss of a perfect absorber with that gap, a film's efficiency would be 6.2%. That is as uncertain as the absorption near the edge.", "The shift exceeds the gap that it corrects, so the strength of the absorption near the edge is uncertain. Where that absorption is strong, the index is uncertain too, even at long wavelengths. In a magnet one shift for all transitions is crude, and those within an ion's own shell, which colour many such crystals, are missing. Local fields would lower the index and the absorption most for light polarised perpendicular to its layers. In our tests on four layered semiconductors, that index less the one within the layers was 0.2 to 0.6 too high, so a large birefringence may be half the real one, and a small one many times too small or of the wrong sign.", "A weaker band lies below the main absorption, and the onset at 1 per μm may be either's."]}, "run_times": {"this_property": ["HSE06 single point with band energies (146 atoms, 4 k-points, bands at 2 k-points, spin-polarised): 2.4 min on 32 vCPUs (AMD EPYC).", "r²SCAN+rVV10 single point with independent-particle optics (146 atoms, 32 k-points, 389 empty bands, spin-polarised): 2.6 h on 32 vCPUs (AMD EPYC).", "r²SCAN+rVV10 single point with independent-particle optics (146 atoms, 32 k-points, 1 k-point for the optics, 204 empty bands, spin-polarised): 10 min on 16 vCPUs (AMD EPYC).", "Together these used 86 vCPU-hours."]}}